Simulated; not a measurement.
{"property": "adsorption energy", "adsorbate": "RuCp2", "adsorbate_name": "bis(cyclopentadienyl)ruthenium", "adsorbate_formula": "C10H10Ru", "surface": "bare tetragonal W₂N(001), of the β-Mo₂N type", "series": ["Adsorption of RuCp2 on the bare (100) faces of cubic nitrides and carbides, changing the compound"], "definition": "The energy of the slab with one adsorbate, less those of the relaxed clean slab and the free adsorbate, so that a negative one means binding. It has no zero-point, thermal or spin–orbit term.", "method": "Plane-wave PAW DFT, with a dipole correction and Gaussian smearing of 0.2 eV, extrapolated to none. r²SCAN+rVV10 relaxed the slabs at a cutoff of 570 eV with a shifted 2×2 mesh, and their energies are single points with a Γ-centred 3×3 mesh. rev-vdW-DF2 and vdW-DF2 each relaxed the lowest structure and its references again, with no search of its own (so a looser form may be lower in it) and with the slab scaled to its own lattice, at 510 eV (570 for vdW-DF2). The free adsorbate is in a box, at Γ with 0.01 eV of smearing, relaxed from a conformer that the learned potential OrbMol chose. The DFT code's cutoffs are the middle of a smooth edge, and its single points have its search for lower electronic states. The slab's runs have no spin, and that with the adsorbate was tested for a magnetic state.", "slab": "The slab was cut from the bulk crystal, with 4 atomic layers. The lowest 2 are held at the bulk's places. The best arrangements from annealing with the learned potential PET-MAD-S were at most 0.01 eV lower in DFT. Its cell has 64 W and 32 N, and one adsorbate on one side, which is 0.68 per nm².", "search": "The learned potential PET-MAD with D3 and another learned potential proposed poses from 240 starts and 48 further moves. DFT took a few steps in 14 trials, and went on to relax 3. The search was for the whole molecule, and didn't look for its reactions, whose products may lie much lower. A further search with PET-MAD, from 80 more starts, let the molecule's ligands slip on its metal, and DFT's trials include its best whole poses. Starts were put in contact, so a barrier may lie between the gas and a structure here.", "known_errors": "Against 5 measured energies of small molecules on RuO₂, IrO₂ and TiN, r²SCAN+rVV10 failed our check. It missed them by 0.47 eV on average (41% of their mean), mostly binding too strongly. The other methods' errors in the energies were 31% in rev-vdW-DF2, 17% in vdW-DF2 and 36% in RPBE. None of those adsorbates had Ru. Against the RPA on its own structures, on Cu, Ru, Mo and TiN, r²SCAN+rVV10 bound molecules more strongly by 0.42 eV on average (44%, in 38 cases), and atoms and radicals by 0.45 eV (12%, in 17). rev-vdW-DF2 did so by 21% and 13%. In 70 random cases, two searches that were at least as thorough as this one differed by over 0.05 eV in five (by up to 1.2 eV, or about 50%), and in a sixth only one of them found a minimum with the molecule whole. So a lower structure is missed in a few per cent or more. In 25 cases, 1.3 to 2 times the area moved the energy by 0.02 eV on average (1%), and 0.19 at most. On ten metallic faces two more held layers moved CO's and O's energies by 0.06 eV on average (2%), and by 0.13 at most.", "notes": ["A ligand has slipped or loosened, so that 4 of the molecule's 10 Ru–C bonds are still near a normal length.", "This ordered crystal is a model of the cubic phase, whose N atoms are disordered.", "The energies here count from a higher, metastable form."], "doubts": ["Some of these results are doubtful; see the notes after them."], "adsorption_energy_eV": {"r²SCAN+rVV10": -4.12, "rev-vdW-DF2": -3.57, "vdW-DF2": -2.37}, "agreement": "The 3 functionals agree on the sign. They span 1.75 eV, or 42% of r²SCAN+rVV10's value.", "in_r²SCAN+rVV10": {"geometry": {"about": "A bond here is a distance within 0.4 Å of the sum of two covalent radii, or 0.3 Å with H.", "binding": "Its Ru is bonded to 1 N and 2 W of the surface; 4 of its C are each bonded to 1 W of the surface; 2 of its C are each bonded to 2 W of the surface; 1 of its H is bonded to 1 W of the surface. Within the adsorbate 6 Ru–C bonds opened.", "bonds_to_the_surface": {"adsorbate Ru (which had bonds to 10 C) to surface W (which had 3 N among its neighbours)": {"ang": [2.47], "bond_index_ICOBI": [0.76]}, "adsorbate Ru (which had bonds to 10 C) to surface W (which had 2 N among its neighbours)": {"ang": [2.56], "bond_index_ICOBI": [0.58]}, "adsorbate C (which had bonds to 2 C, 1 H and 1 Ru) to surface W (which had 3 N among its neighbours)": {"ang": [2.21, 2.23, 2.25, 2.27], "bond_index_ICOBI": [0.65, 0.44, 0.44, 0.5]}, "adsorbate C (which had bonds to 2 C, 1 H and 1 Ru) to surface W (which had 2 N among its neighbours)": {"ang": [2.25, 2.26, 2.36, 2.48], "bond_index_ICOBI": [0.61, 0.48, 0.28, 0.24]}, "adsorbate Ru (which had bonds to 10 C) to surface N (which had bonds to 5 W)": {"ang": [2.13], "bond_index_ICOBI": [0.28]}, "adsorbate H (which had bonds to 1 C) to surface W (which had 3 N among its neighbours)": {"ang": [2.06], "bond_index_ICOBI": [0.12]}}, "height_of_its_lowest_C_over_the_outermost_N_and_W_ang": 1.52, "its_most_changed_bonds_free_and_adsorbed_ang": {"Ru–C": [[2.178, 4.084], [2.178, 4.073], [2.177, 3.114], [2.178, 3.076]], "C–C": [[1.429, 1.548], [1.429, 1.509], [1.429, 1.507], [1.429, 1.492]], "C–H": [[1.079, 1.161], [1.079, 1.123], [1.079, 1.105], [1.079, 1.104]]}, "largest_move_in_the_slab_but_for_H_ang": {"N": 0.35}, "shortest_distance_to_its_periodic_images_ang": 3.38}, "parts_of_the_energy_eV": {"straining_the_slab": 1.11, "straining_the_adsorbate": 10.1, "between_its_periodic_images_without_the_slab": 0.0, "joining_the_two_in_those_shapes": -15.33}, "rVV10's_term_within_the_whole_eV": -1.23, "bader_charges_e": {"net_on_the_adsorbate's_atoms": -1.92, "at_its_closest_bonds_before_and_after": {"adsorbate Ru (which had bonds to 10 C)": [0.67, 0.24], "surface N (which had bonds to 5 W)": [-1.61, -1.57], "adsorbate C (which had bonds to 2 C, 1 H and 1 Ru)": [-0.11, -0.31], "surface W (which had 2 N among its neighbours)": [0.65, 0.78]}}, "dipole_of_the_free_adsorbate_debye": 0.0, "work_function_clean_and_covered_eV": [3.88, 3.51], "d_band_centre_of_the_clean_site_from_the_fermi_level_eV": {"W": -0.34}, "other_relaxed_structures": [{"binding": "Its Ru is bonded to 1 N and 2 W of the surface; 4 of its C are each bonded to 1 W of the surface; 3 of its C are each bonded to 2 W of the surface; 3 of its H are each bonded to 1 W of the surface. Within the adsorbate 6 Ru–C bonds opened. Within the slab 1 W–N bond opened.", "closest_bonds": ["adsorbate Ru (which had bonds to 10 C) to surface W (which had 3 N among its neighbours), 2.51 Å", "adsorbate Ru (which had bonds to 10 C) to surface W (which had 2 N among its neighbours), 2.56 Å"], "energy_from_the_same_zero_eV": -3.93}, {"binding": "It is split into C10H9Ru (bonded to the surface's W) and H (bonded to the surface's W). Within the adsorbate 2 Ru–C and 1 C–H bonds opened.", "energy_from_the_same_zero_eV": -2.48}], "structure": {"about": "In Å, from the slab's nearest atom, with z along the outward normal.", "cell_ang": [[12.103, 0.0, 0.0], [0.0, 12.103, 0.0], [0.0, 0.0, 27.0]], "adsorbate": ["Ru 1.51 -5.34 1.76", "C 0.33 -7.05 2.67", "C 1.41 -6.52 3.45", "C 2.58 -6.99 2.74", "C 2.28 -8.30 2.06", "C 0.73 -8.34 2.00", "H -0.71 -6.87 2.94", "H 1.35 -6.03 4.41", "H 3.59 -6.77 3.06", "H 2.67 -9.14 2.67", "H 0.31 -9.18 2.59", "C 1.46 -3.36 2.73", "C 0.31 -2.62 2.18", "C 0.78 -1.33 1.63", "C 2.27 -1.33 1.72", "C 2.69 -2.62 2.32", "H 1.40 -3.68 3.77", "H -0.66 -2.71 2.64", "H 0.20 -0.40 2.01", "H 2.78 -0.39 2.07", "H 3.58 -2.69 2.94"], "nearest_atoms_of_the_slab": ["W 0.00 0.00 0.00", "N 1.67 -4.22 -0.05", "W 3.12 -8.72 0.06", "W 3.13 -2.59 0.09", "W 0.10 -8.89 -0.09", "W 0.11 -2.83 -0.06", "W 2.99 0.18 -0.11", "W -0.13 -6.03 0.04", "W 3.09 -5.82 -0.20", "N -1.65 -1.34 0.24", "N 4.77 -1.25 0.29", "N -1.57 -7.43 0.24", "N 1.56 -10.41 0.08", "N 4.64 -7.32 0.28", "W 1.58 -1.30 -1.81", "W -3.06 -2.87 -0.02"]}}, "as_the_other_functionals_relaxed_it": {"rev-vdW-DF2": {"lattice_longer_by_percent": 0.4, "bond_from_its_Ru_to_W_ang": 2.48}, "vdW-DF2": {"lattice_longer_by_percent": 2.9, "binding": "Its Ru is bonded to 1 N and 2 W of the surface; 3 of its C are each bonded to 1 W of the surface; 2 of its C are each bonded to 2 W of the surface; 1 of its H is bonded to 1 W of the surface. Within the adsorbate 7 Ru–C bonds opened.", "bond_from_its_Ru_to_W_ang": 2.46, "note": "Relaxed again without the adsorbate, its slab ended 0.08 eV below its first form in this functional, and its energies count from that lower one."}}, "orbital_levels_from_the_vacuum_eV": {"about": "An empty level within 1.2 eV of the vacuum is left out.", "r²SCAN+rVV10": {"free_adsorbate": {"highest_filled": -4.82}}}, "notes_on_the_results": {"doubts": ["It counts as whole, but has 6 Ru–C bonds stretched by over 18%, and so has gone part of the way to a reaction."]}, "runs_below": "They are those on the slab with its adsorbate, and any that ran out of memory. The references' had like inputs, and are left out with their warnings. The first steps were stopped after six on purpose, which the DFT code can call a failure.", "run_times": ["relaxations with a learned potential, and not DFT (117 atoms): 48 s on one shared H100.", "search for poses with the learned potential PET-MAD-S 1.6.0 and D3, 2 runs (117 atoms): 1,275 to 1,322 s each on 16 vCPUs (AMD EPYC, Intel Xeon).", "r²SCAN+rVV10 first steps from several poses in the DFT code, 4 runs (117 atoms): 1,081 to 4,048 s each on 8 vCPUs (AMD EPYC, Intel Xeon).", "r²SCAN+rVV10 relaxation, 3 runs (117 atoms): 335 to 2,124 s each on 8 vCPUs (AMD EPYC, Intel Xeon).", "r²SCAN+rVV10 single point (117 atoms): 5,395 s on 32 vCPUs (Intel Xeon).", "r²SCAN+rVV10 single point, 2 runs (117 atoms): 418 to 591 s each on 16 vCPUs (AMD EPYC, Intel Xeon).", "rev-vdW-DF2 relaxation (117 atoms): 268 s on 8 vCPUs (AMD EPYC).", "rev-vdW-DF2 single point (117 atoms): 150 s on 16 vCPUs (Intel Xeon).", "vdW-DF2 relaxation (117 atoms): 634 s on 8 vCPUs (AMD EPYC).", "vdW-DF2 single point (117 atoms): 179 s on 16 vCPUs (Intel Xeon)."]}